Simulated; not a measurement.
{"formula": "Mn11Pd21", "space_group": "P4/mmm", "property": "lattice thermal conductivity", "of": {"temperature_K": 600}, "method": {"name": "the phonons' Boltzmann equation with three-phonon, four-phonon and isotope scattering but none by electrons or spins, and wave-like tunnelling between branches, on forces from r²SCAN", "program": "The DFT code, phono3py 4.13 and FourPhonon 1.3, with our own scripts for the force constants", "known_error": "In our test on six metals, against the lattice's part in published calculations that have the electrons' scattering, three came within 15% and three were about 2 to 4 times too high, and four carbides and nitrides that we checked for their high values were 4 to 9 times too high."}, "notes": ["The conductivity is a mean over directions, for the perfect lattice as it is at 0 K, whether or not that survives to this temperature.", "The force constants were fitted to the forces in 46 randomly displaced supercells, without the long-range forces of Born charges, which need a gap.", "The forces are those of the ferrimagnetic state that was calculated, at 0 K. Heat that the spins carry is left out, and so is their scattering of phonons. That scattering would lower the lattice's part, above all where the spins are disordered.", "In r²SCAN the crystal has no gap, or one of under 0.1 eV. Heat that electrons carry, which is most of a good metal's, is left out, and so is their scattering of phonons. In our test, InAs, InSb and black phosphorus, whose calculated gaps are under 0.1 eV, came within 13% of their measured conductivities. Cu, TiC and θ-TaN came within 15% of the lattice's part in published calculations that have that scattering, but W was 4 times as high. Al was about 2 to 3.5 times as high as published even without it. TiN, HfN, TaC and NbC, which were checked for their high values, were 4 to 9 times as high as published lattice parts.", "The strongest bonds set the cubic forces' share, which says little of a loosely held atom.", "The carriers' medians are weighted by the heat that each mode carries, and that of the free path needn't be the product of the other two. These medians follow whichever modes still carry the heat, so more scattering can raise them.", "Branches are counted from the lowest at each wavevector.", "The phonons' mesh has 175 wavevectors, and a listed mode's share of the heat is that of all its equivalent wavevectors together. The modes nearest Γ also stand for the longer waves that the mesh misses, so their shares, and those of the lowest frequencies, depend on the mesh.", "Tunnelling between branches is in the conductivity, and is left out of the shares of the heat and of the medians.", "The grains' walls are taken to scatter every phonon. The values by axis within one grain have the bulk crystal's tunnelling.", "This cell is nearly made up of copies of a smaller one, whose branches it folds together, so tunnelling's share isn't settled. In our test, on structures that a learned potential relaxed and with its forces, practically pure MgO, Si and AlN in cells of 16 to 64 atoms got 11 to 25% less conductivity than in their own cells, and up to 22% of it counted as tunnelling, against under 1%.", "An element's sites are numbered in the order in which the structure lists them.", "The heat capacity and the diffusivity too are the vibrations' alone.", "The supercells' electrons are smeared by 0.2 eV, which weakens any anomaly that comes from the Fermi surface.", "Wavevectors q are in the reciprocal axes of the conventional cell.", "The remaining notes are on the crystal's structure and ground state.", "r²SCAN can give a metal moments that are too large, or that the real one lacks, and can choose the wrong order.", "r²SCAN's large moments on Mn made several metals' volumes over 5% too large in our tests."], "structure": {"cell": {"a": 7.974, "c": 7.47}, "sites": [["Mn", "1a", 0, 0, 0], ["Mn", "2e", 0, 0.5, 0.5], ["Mn", "4j", 0.2572, 0.2572, 0], ["Mn", "4k", 0.2473, 0.2473, 0.5], ["Pd", "1b", 0, 0, 0.5], ["Pd", "1c", 0.5, 0.5, 0], ["Pd", "1d", 0.5, 0.5, 0.5], ["Pd", "2f", 0, 0.5, 0], ["Pd", "8s", 0.249, 0, 0.247], ["Pd", "8t", 0.2469, 0.5, 0.258]], "relaxed_in": "r²SCAN", "starting_structure": "a calculated one from the Materials Project"}, "values": {"conductivity_W_per_m_K": 2.2, "conductivity_by_axis_W_per_m_K": {"a": 2.1, "b": 2.1, "c": 2.5}, "isotopically_pure_conductivity_W_per_m_K": 2.2, "conductivity_in_100_nm_grains_W_per_m_K": 2.0, "conductivity_by_axis_within_one_100_nm_grain_W_per_m_K": {"a": 1.9, "b": 1.9, "c": 2.1}, "frequency_below_which_heat_is_carried_in_100_nm_grains_cm-1": {"50%": 65, "90%": 142}, "percent_of_heat_by_the_lowest_three_branches_in_100_nm_grains": 52, "lattice_thermal_diffusivity_mm2_per_s": 0.81, "isochoric_heat_capacity_MJ_per_m3_K": 2.76, "heat_carriers": {"median_free_path_nm": 7.7, "median_speed_km_per_s": 2.6, "median_lifetime_ps": 2.6, "percent_of_heat_capacity_that_carries_half_the_heat": 1.2}, "frequency_below_which_heat_is_carried_cm-1": {"50%": 56, "90%": 134}, "percent_of_heat_by_frequency_cm-1": {"0 to 20": 4, "20 to 40": 27, "40 to 60": 22, "60 to 80": 14, "80 to 100": 11, "100 to 120": 8, "120 to 140": 5, "140 to 160": 4, "over 160": 5}, "percent_of_heat_by_branch": {"1": 18, "2": 14, "3": 26, "4": 3, "5": 2, "6": 2, "7 to 96": 34}, "modes_that_carry_the_most_heat": [{"branch": 3, "at": "q = (1/5, 0, 0)", "equivalent_wavevectors": 4, "frequency_cm-1": 37, "speed_km_per_s": 4.4, "lifetime_ps": 16, "percent_of_heat": 7.6}, {"branch": 3, "at": "q = (0, 0, 1/7)", "equivalent_wavevectors": 2, "frequency_cm-1": 28, "speed_km_per_s": 4.4, "lifetime_ps": 35, "percent_of_heat": 5.8}, {"branch": 3, "at": "q = (1/5, 0, 1/7)", "equivalent_wavevectors": 8, "frequency_cm-1": 52, "speed_km_per_s": 4.8, "lifetime_ps": 4.6, "percent_of_heat": 4.1}, {"branch": 1, "at": "q = (1/5, 0, 1/7)", "equivalent_wavevectors": 8, "frequency_cm-1": 20, "speed_km_per_s": 2.3, "lifetime_ps": 12, "percent_of_heat": 2.5}, {"branch": 2, "at": "q = (1/5, 0, 1/7)", "equivalent_wavevectors": 8, "frequency_cm-1": 30, "speed_km_per_s": 2.8, "lifetime_ps": 6.7, "percent_of_heat": 2.1}, {"branch": 3, "at": "q = (1/5, 1/5, 0)", "equivalent_wavevectors": 4, "frequency_cm-1": 55, "speed_km_per_s": 4.4, "lifetime_ps": 5.2, "percent_of_heat": 2.0}, {"branch": 1, "at": "q = (1/5, 0, 0)", "equivalent_wavevectors": 4, "frequency_cm-1": 22, "speed_km_per_s": 2.6, "lifetime_ps": 11, "percent_of_heat": 1.9}, {"branch": 1, "at": "q = (1/5, 1/5, 1/7)", "equivalent_wavevectors": 8, "frequency_cm-1": 30, "speed_km_per_s": 2.9, "lifetime_ps": 6.5, "percent_of_heat": 1.9}], "heat_capacity_weighted_anharmonic_linewidth_percent_of_frequency": 3.9, "cubic_forces_at_classical_thermal_displacements_percent_of_harmonic": 26, "four_phonon_percent_of_heat_carrying_phonons_scattering": 12, "tunnelling_percent_of_conductivity": null}, "ground_state": {"method": "r²SCAN", "program": "dft", "energy_above_hull_meV_per_atom": 22, "magnetic_order": "ferrimagnetic"}, "notes_on_the_results": {"notes": ["The conductivity would be 11% higher without four-phonon scattering, and unchanged in the relaxation-time approximation.", "Our own correction for the longest sound waves, which phono3py's mesh samples poorly, gives 10% of the conductivity.", "Tunnelling isn't calculated again for the mean values without four-phonon scattering, with one isotope of each element and in grains, but is held at 0.61 W/(m K).", "By the fitted force constants, the lowest optical mode at Γ is 63 cm⁻¹, with 90% of its kinetic energy on Pd (36% on Pd6 and 27% on Pd5); and the lowest mode of the waves that double the cell, at R, is 52 cm⁻¹, with 83% of its kinetic energy on Pd (30% on Pd5 and 27% on Pd6) and 17% on Mn.", "A separate calculation of its harmonic spectrum, by frozen waves, found no imaginary mode at its own wavevectors."]}, "run_times": {"this_property": ["Drawing of randomly displaced supercells: 2 s on 4 vCPUs (AMD EPYC).", "r²SCAN single point, 50 runs (spin-polarised): from 2.8 min (96 atoms, 18 k-points) to 12 min (160 atoms, 18 k-points) on 16 vCPUs (AMD EPYC), summing to 5.8 h.", "phono3py and FourPhonon, phonon Boltzmann transport with three-phonon scattering and randomly sampled four-phonon processes, after a fit of force constants to given forces (32 atoms, 175 three-phonon q-points): 3.5 min on 16 vCPUs (AMD EPYC).", "Together these used 93 vCPU-hours."]}}